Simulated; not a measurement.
{"material": "amorphous ZrSiO₄", "defect": "Ge in place of Si", "method": "These results are calculated by density functional theory, in the hybrid HSE06 unless a key names another functional. The film is modelled by 6 periodic cells, with no surface, which were chosen from 8 for a low energy, a wide gap and few dangling bonds. First the learned potential PET-MAD-S 1.6 quenched them from the melt at about 70 K/ps, with springs to keep hot anions from pairing. r²SCAN then aged each by keeping whichever of over 100 local disturbances lowered it, and r²SCAN+rVV10 relaxed it to zero stress. Plain r²SCAN then relaxed its atoms once more. Each site is a random Si atom of a cell. The film only relaxes about the defect, and isn't melted or annealed with it, so an impurity that was there during growth may be bonded otherwise. Our plane-wave PAW DFT code relaxed each charge at fixed volume and spin, first in r²SCAN (500 eV) from distorted starts and from the neighbouring charges' structures, and then in HSE06 (450 eV) from the best of those, at Γ. Spin–orbit coupling and zero-point motion are left out. Charged cells have Kumagai and Oba's correction, and vertical levels that of Gake et al., both in our own code, with the film's dielectric constants from perturbation theory in r²SCAN, at Γ in one to three of its cells.", "known_error": "In our tests, mostly on vacancies, H and main-group guests in oxides and nitrides, a site's thermodynamic level in HSE06 moved by 0.05 eV in VASP at the same structures (root mean square), by 0.2 in a cell four times as large, and by 0.2 with 60% more starts, which moved a mean of six sites by 0.1. Most hardly moved, and a few by 1 eV or more. Those starts moved HSE06's vertical levels by 0.4 eV, and formation energies in both HSE06 and r²SCAN by 0.2, apart from two sites in Si₃N₄. Where we compared them, HSE06's gaps of such cells lay from about 1.5 eV under measured ones (SiO₂ and AlN) to about 1 over (Nb₂O₅), so whether a level near an edge is in a real film's gap isn't settled.", "check_against_measurements": "In HSE06, eleven vertical levels in amorphous oxides were 0.9 eV from measured absorption, photoemission and detrapping energies (root mean square), which misses our bar of 0.6, though an absorption also has the attraction that these leave out. The error in a change was 1.2 eV, against 2.1 for predicting none. HSE06's thermodynamic levels in two silicate glasses failed against redox potentials in melts: under 80% of pairs were in order, and changes were worse than predicting none. A melt compensates each charge and these cells don't, and the errors follow the defect's charge, by about 1 eV for each unit.", "definitions": "A level is the Fermi level at which two relaxed charges are equal in energy, whatever barrier lies between them. A vertical level keeps the atoms of its first charge, and has no attraction between electron and hole. Each method's edges are its own highest filled and lowest empty levels of the same cell with nothing added. They can be tail states, and they and the film's own traps can lie on the miscoordinated atoms that a fast quench leaves. U is the level at which a charge gains an electron less that at which it loses one. It is given only at sites where every carrier is on or beside the defect, and the spin on the Ge changes in both steps with no bond between anions made or broken, so its mean needn't be the difference of the mean levels. A carrier counts as spread if under about half of it lies in a sphere of 15 atoms' volume. So small a cell can't hold a shallow, hydrogen-like state. A state with no unpaired electron is spin-restricted. Each method has its own state of each charge, which is the lowest that it found, except that one with a spread carrier has to be 0.7 eV lower to count, and one with a carrier trapped elsewhere 0.5 eV. Charges that weren't tried can be lower, as the film itself can trap further carriers. A bond is any contact within 0.45 Å of the covalent radii's sum that no third atom bridges at over 80°. Formation energies have the Fermi level at the method's own valence edge, and exchange atoms with Ge and Si. They leave out what the glass itself gained, where undoing the defect shows a gain. If the Ge held all the change, its formal valence would be the charge plus 4. An atom's spin or share is that in its Voronoi cell.", "charges_tried": ["+1", "0", "−1", "−2"], "site": "4 of 6", "place_angstrom": [2.26, 2.92, 7.33], "bonds_of_the_Si_that_was_there_in_r2scan": "O at 1.62, O at 1.62, O at 1.62, O at 1.63 Å", "the_host_cells_atoms_by_number_of_bonds_in_r2scan": {"O": {"2": 33, "3": 35, "4": 4}, "Si": {"4": 17, "5": 1}, "Zr": {"6": 12, "7": 6}}, "structure_before_relaxing_made_from_the_r2scan_host": {"lattice_angstrom": [[10.846, 0.21, 0.172], [0.213, 11.21, -0.001], [0.174, 0.002, 11.579]], "positions_angstrom": {"O1": [8.57, 2.97, 5.72], "O2": [5.64, 5.41, 5.76], "O3": [2.3, 5.78, 4.35], "O4": [2.47, 7.05, 11.01], "O5": [10.62, 5.9, 10.34], "O6": [0.46, 8.0, 5.78], "O7": [3.17, 10.49, 6.96], "O8": [10.67, 8.79, 9.89], "O9": [7.76, 0.84, 7.7], "O10": [6.37, 3.26, 7.26], "O11": [8.54, 9.72, 11.1], "O12": [6.51, 10.5, 3.13], "O13": [4.88, 1.15, 6.89], "O14": [5.99, 8.44, 1.15], "O15": [8.59, 6.03, 6.88], "O16": [7.96, 0.76, 4.34], "O17": [9.35, 3.87, 8.25], "O18": [7.89, 5.31, 4.38], "O19": [8.63, 9.18, 2.43], "O20": [5.11, 4.96, 3.17], "O21": [10.16, 7.31, 1.25], "O22": [7.58, 3.14, 3.2], "O23": [6.12, 10.3, 8.49], "O24": [3.49, 7.21, 6.15], "O25": [8.72, 9.7, 8.37], "O26": [3.63, 1.15, 0.22], "O27": [5.93, 10.76, 11.04], "O28": [5.2, 2.65, 4.39], "O29": [7.35, 4.81, 9.73], "O30": [5.32, 3.8, 11.09], "O31": [1.43, 4.14, 6.66], "O32": [4.11, 11.25, 4.72], "O33": [5.93, 7.72, 7.25], "O34": [2.47, 8.64, 8.59], "O35": [10.5, 1.64, 6.96], "O36": [5.76, 6.27, 11.53], "O37": [3.07, 11.15, 2.49], "O38": [9.95, 3.52, 11.6], "O39": [9.89, 1.64, 9.59], "O40": [2.86, 3.35, 3.25], "O41": [3.73, 10.82, 9.44], "O42": [1.37, 2.34, 8.55], "O43": [0.93, -0.23, 8.57], "O44": [7.2, 9.99, 6.17], "O45": [10.65, 5.83, 5.38], "O46": [9.45, 0.94, 0.59], "O47": [3.59, 8.78, 3.79], "O48": [9.92, 4.56, 2.79], "O49": [2.41, 6.13, 8.23], "O50": [8.32, 7.53, 9.67], "O51": [2.47, 1.77, 6.2], "O52": [6.78, 0.91, 1.2], "O53": [3.73, 3.32, 7.87], "O54": [5.7, 1.97, 9.26], "O55": [10.0, 10.4, 5.1], "O56": [10.48, 0.89, 3.0], "O57": [1.19, 0.58, 0.6], "O58": [5.08, 2.56, 1.94], "O59": [4.05, 6.93, 2.04], "O60": [4.88, 8.51, 9.91], "O61": [4.96, 5.71, 9.15], "O62": [3.18, 9.71, 0.42], "O63": [10.66, 6.79, 7.75], "O64": [10.86, 9.95, 1.33], "O65": [8.8, 7.97, 5.36], "O66": [7.84, 5.43, 1.69], "O67": [6.12, 7.45, 3.95], "O68": [1.23, 4.86, 1.47], "O69": [7.8, 2.2, 10.7], "O70": [1.63, 10.22, 4.55], "O71": [11.0, 8.53, 3.45], "O72": [11.0, 3.1, 4.73], "Si73": [10.66, 0.35, 1.49], "Si74": [2.9, 11.24, 0.87], "Si75": [9.88, 7.08, 6.23], "Si76": [3.12, 10.29, 3.84], "Si77": [0.23, 1.2, 8.3], "Si78": [0.4, 9.18, 4.62], "Si79": [2.58, 10.24, 8.44], "Si80": [9.07, 8.97, 9.78], "Si81": [10.16, 8.69, 2.05], "Si82": [5.18, 10.12, 9.76], "Si83": [7.49, 10.5, 7.68], "Si84": [3.55, 0.56, 6.19], "Si85": [9.39, 2.11, 11.12], "Si86": [8.33, 4.58, 2.99], "Si87": [5.08, 2.43, 7.86], "Si88": [4.44, 3.47, 3.1], "Si89": [5.85, 5.13, 10.37], "Zr90": [9.0, 5.82, 9.06], "Zr91": [6.68, 3.81, 5.23], "Zr92": [5.59, 1.87, 11.45], "Zr93": [1.73, 6.25, 6.35], "Zr94": [6.93, 6.95, 5.8], "Zr95": [4.05, 6.89, 4.14], "Zr96": [7.11, 10.05, 0.98], "Zr97": [1.15, 4.36, 3.39], "Zr98": [10.35, 5.33, 0.81], "Zr99": [8.01, 9.9, 4.4], "Zr100": [7.82, 2.53, 8.68], "Zr101": [4.26, 7.27, 8.21], "Zr102": [1.16, 7.15, 9.56], "Zr103": [3.88, 7.88, 0.24], "Zr104": [9.87, 1.35, 4.86], "Zr105": [10.11, 4.05, 6.37], "Zr106": [6.4, 1.32, 3.09], "Zr107": [6.13, 6.57, 1.91], "Ge108": [2.26, 2.92, 7.33]}}, "gap_in_hse06_ev": 5.34, "gap_in_r2scan_ev": 4.04, "levels": [{"charges": "+1/0", "above_valence_edge_in_hse06_ev": 0.83, "below_conduction_edge_in_hse06_ev": 4.5, "above_valence_edge_in_r2scan_ev": 0.1, "notes_on_hse06": ["Here a carrier lies mainly on the film's atoms beyond the defect's first neighbours at charge +1, in a trap that the film has anyway or that the defect made."]}, {"charges": "0/−1", "above_valence_edge_in_hse06_ev": 5.16, "below_conduction_edge_in_hse06_ev": 0.18, "above_valence_edge_in_r2scan_ev": 4.22}, {"charges": "−1/−2", "above_valence_edge_in_hse06_ev": 3.51, "below_conduction_edge_in_hse06_ev": 1.83, "above_valence_edge_in_r2scan_ev": 2.64}, {"charges": "0/−2", "above_valence_edge_in_hse06_ev": 4.33, "below_conduction_edge_in_hse06_ev": 1.0, "above_valence_edge_in_r2scan_ev": 3.43}], "vertical_levels": [{"from_charge": "−1", "to_charge": "0", "above_valence_edge_in_hse06_ev": 2.55, "below_conduction_edge_in_hse06_ev": 2.79}, {"from_charge": "−1", "to_charge": "−2", "above_valence_edge_in_hse06_ev": 5.87, "below_conduction_edge_in_hse06_ev": -0.53, "notes_on_hse06": ["Here it lies within the conduction band."]}, {"from_charge": "−2", "to_charge": "−1", "above_valence_edge_in_hse06_ev": 2.08, "below_conduction_edge_in_hse06_ev": 3.26}], "u_by_charge_in_hse06_ev": {"−1": -1.65}, "states_in_hse06": [{"charge": "+1", "unpaired_electrons": 1, "carriers": "some trapped elsewhere in the film", "lowest_of_the_charges_tried_at_fermi_levels": "below 0.83 eV", "formation_energy_in_r2scan_ev": 3.76, "correction_included_in_hse06_ev": 0.2, "bonds_of_the_added_Ge": "O at 1.72, O at 1.73, O at 1.74, O at 1.75 Å", "atoms_with_most_spin": [{"atom": "O30", "spin": 0.72, "from_the_added_atom_angstrom": 4.7, "bonds": "Si at 1.68, Zr at 2.18 Å"}, {"atom": "O54", "spin": 0.2, "from_the_added_atom_angstrom": 4.1, "bonds": "Si at 1.63, Zr at 2.15, Zr at 2.37 Å"}], "unpaired_electrons_tried_in_either_method": [1], "starts": {"HSE06": 3, "r²SCAN": 8}, "largest_force_ev_per_angstrom": 0.01, "relaxed_positions_of_atoms_that_moved_over_0.15_angstrom": {"O1": [8.56, 2.83, 5.82], "O2": [5.78, 5.26, 5.75], "O7": [2.94, 10.69, 7.04], "O9": [7.69, 0.85, 7.91], "O13": [4.77, 1.18, 7.0], "O18": [8.17, 5.12, 4.58], "O28": [5.29, 2.55, 4.25], "O30": [5.22, 3.72, 10.79], "O31": [1.19, 4.26, 6.65], "O32": [4.16, 11.11, 4.85], "O33": [5.87, 7.73, 7.08], "O35": [10.54, 1.38, 6.98], "O36": [5.73, 6.02, 11.54], "O37": [3.22, 11.14, 2.55], "O40": [2.95, 3.22, 3.1], "O43": [0.86, -0.27, 8.84], "O44": [7.24, 10.14, 6.2], "O45": [10.61, 6.04, 5.38], "O46": [9.53, 1.08, 0.63], "O51": [2.5, 1.87, 5.95], "O52": [6.85, 0.79, 1.13], "O54": [5.64, 2.12, 9.34], "O58": [5.27, 2.62, 1.78], "O61": [5.02, 5.78, 9.03], "O66": [7.84, 5.49, 1.89], "O67": [6.09, 7.28, 3.91], "O68": [1.36, 4.8, 1.41], "Si75": [9.87, 7.24, 6.28], "Si88": [4.53, 3.4, 3.0], "Si89": [5.89, 5.14, 10.19], "Zr91": [6.74, 3.66, 5.23], "Zr92": [5.65, 1.69, 11.44], "Zr97": [1.27, 4.23, 3.29], "Zr98": [10.51, 5.38, 0.77], "Zr105": [9.92, 4.27, 6.2], "Zr106": [6.56, 1.31, 3.0]}}, {"charge": "0", "unpaired_electrons": 0, "lowest_of_the_charges_tried_at_fermi_levels": "above 0.83 eV and below 4.33 eV", "formation_energy_in_r2scan_ev": 3.86, "bonds_of_the_added_Ge": "O at 1.73, O at 1.73, O at 1.73, O at 1.75 Å", "unpaired_electrons_tried_in_either_method": [0], "starts": {"HSE06": 2, "r²SCAN": 11}, "largest_force_ev_per_angstrom": 0.028, "relaxed_positions_of_atoms_that_moved_over_0.15_angstrom": {"O2": [5.73, 5.3, 5.83], "O53": [3.88, 3.36, 7.91]}}, {"charge": "−1", "unpaired_electrons": 1, "carriers": "on or beside the defect", "formation_energy_in_r2scan_ev": 8.08, "correction_included_in_hse06_ev": 0.11, "bonds_of_the_added_Ge": "O at 1.78, O at 1.82, O at 1.82, O at 1.92 Å", "atoms_with_most_spin": [{"atom": "Ge108", "spin": 0.48}, {"atom": "O31", "spin": 0.15, "from_the_added_atom_angstrom": 1.9, "bonds": "Ge at 1.92, Zr at 2.04, Zr at 2.06 Å"}, {"atom": "O53", "spin": 0.13, "from_the_added_atom_angstrom": 1.8, "bonds": "Si at 1.57, Ge at 1.82 Å"}], "other_minima": [{"uncorrected_energy_over_this_in_hse06_ev": 0.08, "unpaired_electrons": 1}], "unpaired_electrons_tried_in_either_method": [1], "starts": {"HSE06": 2, "r²SCAN": 13}, "largest_force_ev_per_angstrom": 0.029, "relaxed_positions_of_atoms_that_moved_over_0.15_angstrom": {"O1": [8.53, 2.79, 5.9], "O2": [5.81, 5.21, 5.85], "O3": [2.18, 5.71, 4.3], "O7": [3.04, 10.62, 6.95], "O9": [7.86, 0.72, 7.73], "O10": [6.37, 3.12, 7.38], "O15": [8.57, 6.2, 6.99], "O17": [9.25, 3.95, 8.16], "O18": [8.15, 5.07, 4.65], "O20": [4.93, 4.95, 3.15], "O23": [6.2, 10.17, 8.53], "O24": [3.45, 7.05, 6.11], "O25": [8.74, 9.56, 8.33], "O30": [5.33, 3.7, 10.94], "O31": [0.95, 4.29, 6.62], "O35": [10.57, 1.37, 6.94], "O36": [5.58, 6.16, 11.57], "O37": [3.22, 11.06, 2.48], "O40": [2.86, 3.19, 3.23], "O42": [1.29, 2.47, 8.51], "O43": [1.01, -0.15, 8.76], "O45": [10.53, 6.1, 5.38], "O46": [9.55, 1.07, 0.6], "O51": [2.55, 1.92, 6.11], "O53": [3.84, 2.99, 8.44], "O54": [5.93, 1.67, 9.32], "O63": [10.63, 6.99, 7.8], "O66": [7.7, 5.49, 1.97], "O67": [6.01, 7.26, 3.97], "O72": [10.79, 3.22, 4.71], "Si75": [9.84, 7.29, 6.31], "Si87": [5.14, 2.22, 8.03], "Zr91": [6.71, 3.59, 5.36], "Zr98": [10.54, 5.38, 0.77], "Zr100": [7.93, 2.41, 8.66], "Zr105": [9.85, 4.32, 6.23], "Ge108": [2.4, 3.25, 7.35]}}, {"charge": "−2", "unpaired_electrons": 0, "carriers": "on or beside the defect", "lowest_of_the_charges_tried_at_fermi_levels": "above 4.33 eV", "formation_energy_in_r2scan_ev": 10.72, "correction_included_in_hse06_ev": 0.58, "bonds_of_the_added_Ge": "O at 1.88, O at 1.88, O at 1.89 Å", "other_minima": [{"uncorrected_energy_over_this_in_hse06_ev": 0.29, "unpaired_electrons": 0}], "unpaired_electrons_tried_in_either_method": [0, 2], "starts": {"HSE06": 2, "r²SCAN": 32}, "largest_force_ev_per_angstrom": 0.029, "relaxed_positions_of_atoms_that_moved_over_0.15_angstrom": {"O1": [8.79, 2.96, 5.81], "O2": [5.88, 5.22, 5.96], "O3": [1.96, 5.91, 4.11], "O6": [0.83, 8.25, 5.74], "O7": [2.98, 10.59, 6.95], "O8": [10.65, 8.89, 10.02], "O10": [6.41, 3.06, 7.3], "O13": [4.89, 1.0, 6.94], "O15": [8.18, 6.24, 7.18], "O17": [9.22, 3.96, 8.22], "O20": [4.97, 5.0, 3.13], "O22": [7.78, 3.13, 3.21], "O24": [3.45, 6.97, 6.03], "O28": [5.42, 2.65, 4.34], "O30": [5.19, 3.75, 11.0], "O31": [1.63, 4.34, 6.31], "O32": [4.19, 11.08, 4.78], "O33": [5.66, 7.83, 7.13], "O35": [10.51, 1.37, 6.94], "O36": [5.6, 6.22, 11.55], "O37": [3.33, 11.18, 2.45], "O42": [0.87, 2.73, 8.21], "O43": [1.07, 0.01, 8.83], "O45": [10.41, 5.71, 5.73], "O47": [3.38, 8.78, 3.75], "O49": [2.2, 6.29, 8.14], "O50": [8.32, 7.53, 9.9], "O51": [2.59, 1.84, 5.95], "O53": [3.79, 3.16, 7.99], "O54": [5.79, 1.81, 9.32], "O56": [10.32, 0.91, 2.96], "O57": [1.22, 0.58, 0.75], "O59": [3.9, 6.95, 1.94], "O61": [4.82, 5.76, 9.14], "O63": [10.44, 7.04, 7.79], "O67": [5.87, 7.34, 3.92], "O68": [1.3, 4.65, 1.41], "O70": [1.59, 10.46, 4.33], "Si75": [9.5, 6.86, 6.43], "Si87": [5.09, 2.27, 7.93], "Si89": [5.69, 5.12, 10.34], "Zr90": [8.86, 5.82, 9.14], "Zr91": [6.95, 3.7, 5.36], "Zr93": [1.5, 6.39, 6.25], "Zr94": [6.7, 6.94, 5.78], "Zr95": [3.77, 6.88, 3.99], "Zr101": [4.09, 7.27, 8.14], "Zr105": [10.7, 3.62, 6.74], "Zr106": [6.55, 1.38, 3.04], "Ge108": [3.33, 3.55, 6.2]}}]}